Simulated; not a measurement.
{"formula": "NaSnS2", "space_group": "R-3m", "property": "electron–phonon coupling and superconductivity", "method": {"name": "An attempt at harmonic phonons and their coupling to the electrons by linear response in r²SCAN, without spin–orbit coupling", "program": "dft", "known_error": "In our tests, several metals that have been made had an imaginary phonon in PBEsol, and of the 48 that didn't, three had one in r²SCAN."}, "structure": {"cell": {"a": 3.872, "c": 20.317}, "sites": [["Na", "3a", 0, 0, 0], ["Sn", "3b", 0, 0, 0.5], ["S", "6c", 0, 0, 0.2435]], "relaxed_in": "r²SCAN", "starting_structure": "a calculated one from the Materials Project"}, "values": {"electron_phonon_coupling_lambda": null, "superconducting_temperature_K": null}, "ground_state": {"method": "r²SCAN", "program": "dft", "energy_above_hull_meV_per_atom": 90, "magnetic_order": "none"}, "notes_on_the_results": {"notes": ["No value is given. In r²SCAN it has an imaginary harmonic phonon, of 19.6i meV at q = (0.25, 0.25, 0) in the reciprocal axes of the cell that is given. The crystal may distort, or be held by its atoms' own motion, or the functional may be wrong. In that phonon, S has 99% of the atoms' mean square displacement. That displacement is 95% in the plane of a and b. Of the mean square motion between S and its nearest neighbours (Sn and Na), 31% is along the bonds and the rest across them."]}, "run_times": {"this_property": ["r²SCAN single point (4 atoms, 108 k-points): 4 s on 4 vCPUs (Intel Xeon Platinum 8488C).", "r²SCAN relaxation, 2 runs (4 atoms, 4 steps): 12 s (500 k-points) and 25 s (2,916 k-points) on 4 vCPUs (Intel Xeon).", "r²SCAN DFPT electron–phonon coupling with its ground state, Boltzmann resistivity and Eliashberg equations, stopped early after an imaginary phonon (4 atoms, 432 k-points, 16-point q-mesh): 64 s on 16 vCPUs (Intel Xeon).", "Together these used 20 vCPU-minutes."]}}